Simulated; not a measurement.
{"formula": "TlAgCeBr6", "space_group": "P-31c", "property": "spin–orbit splittings at the band edges", "method": {"name": "r²SCAN with spin–orbit coupling", "program": "dft", "known_error": "In our tests on 11 semiconductors with no atom heavier than tellurium, r²SCAN's split-off energies were typically 5% under the measured ones (in Carrier and Wei, arXiv:cond-mat/0403409), while its gaps are usually too narrow, and its spin splittings have had only one test against measurement (Sakano et al., arXiv:1205.3005)."}, "notes": ["The bands, and so the gap, were made self-consistent with spin–orbit coupling, with no atom moved.", "The crystal has an inversion, which with time reversal keeps every level twofold, so no band's spins are split.", "Coordinates of k are in the reciprocal axes of the conventional cell.", "The remaining notes are on the crystal's structure and ground state.", "r²SCAN leaves the 4f electron of trivalent Ce at the Fermi level, which can make an insulator a metal. A partly filled 4f shell has several states in r²SCAN, and a calculation can end in one that is up to 0.1 eV per atom above the lowest.", "r²SCAN+rVV10 puts Cu's and Ag's filled d levels too high, so such a compound's gap is typically 1 to 2 eV too narrow, and can close."], "caution": "The crystal's structure or ground state is in some doubt; see the notes after the results.", "values": {"r²SCAN_gap_without_the_coupling_eV": 0.49, "r²SCAN_gap_with_the_coupling_eV": 0.42, "valence_top_at": "near k = (0.33, 0.33, 0.42)", "conduction_bottom_at": "M", "valence_spin_splitting_meV": 0, "valence_spin_splitting_coefficient_α_eV_Å": 0, "conduction_spin_splitting_meV": 0, "conduction_spin_splitting_coefficient_α_eV_Å": 0}, "structure": {"cell": {"a": 7.189, "c": 13.942}, "sites": [["Tl", "2b", 0, 0, 0], ["Ag", "2c", "1/3", "2/3", 0.25], ["Ce", "2d", "2/3", "1/3", 0.25], ["Br", "12i", 0.0048, 0.3679, 0.6317]], "relaxed_in": "r²SCAN+rVV10", "starting_structure": "a calculated one from the Alexandria database"}, "ground_state": {"method": "r²SCAN+rVV10", "program": "dft", "energy_above_hull_meV_per_atom": 41, "magnetic_order": "none"}, "notes_on_the_results": {"notes": ["Without the coupling, neither edge is a threefold level that lies clear of the other bands, so no split-off energy is given.", "The remaining notes are on the crystal's structure and ground state.", "Its Ce comes out tetravalent, with no moment, which is doubtful in a compound without N, O, F or Cl: in our tests Ce was trivalent in all 30 such compounds that had a gap and a measured structure, though most of their formulas ask for that. So the real crystal, if it exists, may have moments on Ce, and then a narrower gap or none, whatever the method's usual error."]}, "run_times": {"this_property": ["r²SCAN single point, 2 runs (18 atoms): 24 s (32 k-points) and 28 s (75 k-points) on 4 vCPUs (Intel Xeon).", "r²SCAN single point with band energies, 3 runs (18 atoms, 48 k-points): from 10 s (bands at 42 k-points) to 22 s (bands at 16 k-points) on 16 vCPUs, summing to 47 s.", "r²SCAN+SOC single point with band energies (18 atoms, 32 k-points, with a search for the band edges over many further k-points): 12 s on 16 vCPUs (AMD EPYC).", "Together these used 19 vCPU-minutes."]}}